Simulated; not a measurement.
{"title": "First ligand exchange, on α-cristobalite SiO₂(101) with 4.9 single silanols per nm²: Al(OMe)₃ monomer binds at O–H and loses OMe as MeOH", "sort": "first ligand exchange", "process": "Steps of this sort occur in a precursor's half-cycle of atomic layer deposition. These molecules and this surface are one of many combinations that were calculated for comparison, and need not be a working process.", "equation": "O–H* + Al(OMe)₃ → O–Al(OMe)₂* + MeOH", "notation": "A star marks what is bound to the surface. OMe is methoxo. Al(OMe)₃ arrives as a monomer. Such compounds can form dimers or chains, and the energies leave out what it takes to part those.", "surface": "α-cristobalite SiO₂(101) with 4.9 single silanols per nm²", "molecules": ["Al(OMe)₃, trimethoxoaluminium", "MeOH, methanol"], "series": [{"series": "on several surfaces: Al(OMe)₃ monomer binds at X–H and loses OMe as MeOH", "what_changes": "the surface", "here": "α-cristobalite SiO₂(101) with 4.9 single silanols per nm²"}, {"series": "on α-cristobalite SiO₂(101) with 4.9 single silanols per nm²: M(OMe)₃ binds at O–H and loses OMe as MeOH", "what_changes": "the central atom M", "here": "Al (monomer)"}, {"series": "on α-cristobalite SiO₂(101) with 4.9 single silanols per nm²: AlL₃ binds at O–H and loses L as HL", "what_changes": "the ligand L", "here": "OMe (monomer)"}], "method": {"slab": "The slab was cut from the bulk crystal, with two sheets of tetrahedra. Its lowest layers are held at the bulk's places, and their cut bonds are capped with H. Its top was annealed with the learned potential PET-MAD-S 1.6, and r²SCAN+rVV10 then chose among several forms. The cell has r²SCAN+rVV10's own lattice constants. For this record DFT relaxed all but the 40 held atoms of the slab's 112 (Si₃₂H₁₆O₆₄), in a periodic cell of 12.86 by 12.86 Å at 99° (1.63 nm²) that is 25 Å high. Any DFT that went into making the slab beforehand, as for its lattice constants, was done in our DFT code, another plane-wave PAW code.", "dft": "Plane-wave PAW DFT in VASP 6.6.1, with a cutoff of 500 eV, the Γ point alone, Gaussian smearing of 0.01 eV and a dipole correction. Each gas is one molecule in a box, at the same cutoff. The PAW datasets are VASP's Al, C_GW_new, H_GW, O_GW_new and Si, whose projectors are applied in real space on slabs. Structures were converged on r²SCAN+rVV10's own forces, to 0.03 eV/Å unless a doubt says otherwise, by our optimiser, in which a learned potential only chooses the next point. Each energy is then a single point from a fresh start, with its total moment held at a whole number. Where a closed shell on a slab had orbitals that polarise easily, or a narrow gap, a start with opposed moments was tried too, and a triplet if that won, if the gap was narrow or, in r²SCAN+rVV10, if one atom had filled and empty levels close together. A molecule with a small gap was tried at other total moments. Other methods began from r²SCAN+rVV10's moments, and on a slab kept an open shell's total. The lowest state is given, and that search can miss a lower one. The values in HSE06-D3(BJ), rev-vdW-DF2 and RPBE are such single points on r²SCAN+rVV10's structures, and not those methods' own minima or saddles. RPBE has no dispersion term, so can put a state that dispersion binds, as it does a large adsorbed molecule, far too high. Short launches in RPBE start each run, seed its spins, and print the charges of r²SCAN+rVV10's orbitals, which they then hold still. Their energies and forces, of which VASP can warn, aren't used.", "search": "Paths were searched with the potential PET-MAD (PET-MAD-S 1.6, learned from r²SCAN without spin), with D3(BJ) added. From 16 choices of reacting atoms it relaxed 207 poses with the bonds half made, tried to climb from 32 of them to saddles, and drove the bonds from 20 other starts, and found 46 paths, repeats included. The choices were of these sorts: at an OH bonded to one Si, with that group's own hydrogen; at an OH bonded to one Si, with the proton of a neighbour, an OH bonded to one Si; at an OH bonded to one Si, with that group's own hydrogen, from a start that also touches an OH bonded to one Si. A second learned potential made 189 further searches for saddles and relaxed 200 poses of the adsorbed gas. The path that is given began as the second potential's proposal. 10 of the lowest paths were then tried in DFT. The record gives one that runs downhill from the gas if there is one, and otherwise the lowest, preferring those without side reactions. Each saddle has a negative curvature in DFT, and was followed down on both sides. A lower path, or another reaction altogether, may exist. Any barrier between the gas and the path's start wasn't searched for in DFT.", "clusters": "A value “on a cluster” is the slab's in HSE06-D3(BJ), plus the named method's less HSE06-D3(BJ)'s on C3H21AlO6Si3, which is cut from each structure around the reacting atoms, with H on its 9 cut bonds. A gas is its own cluster. Those runs are PySCF's, all-electron and scalar-relativistic (X2C), with density fitting and no counterpoise correction. The functionals are in x2c-TZVPPall with added diffuse functions, and the VV10 and rVV10 terms are evaluated on densities that were converged without them. Whatever the cluster leaves out, such as most of a molecule's binding by dispersion, stays the hybrid's. As a test of the cut, the change from r²SCAN+rVV10 to HSE06-D3(BJ) in the barrier differs by 0.05 eV between cluster and slab, or 19% of that value. In six other cases, ωB97M-V's values on a cluster lay a mean 0.07 eV (6%) from its values on the whole slab in our DFT code, mostly binding more, and 0.19 eV (25%) for one adsorption.", "zero_point_terms": "They are harmonic, from the vibrations of 14 atoms at and around the reacting bonds, with all the others held. Each is for r²SCAN+rVV10's own states, and needn't suit a method whose value is between others. None is given for a value whose free molecule isn't wholly among those atoms. DFT's are from central differences of 0.03 Å, which soften the turning of an X–H, so that a free H₂'s or HF's reads up to about 200i cm⁻¹. "}, "known_errors": ["This sort of step missed our check against measurements. Against 4 measured apparent activation energies, of silanes with silica's OH and of water with Al–CH₃, with zero-point terms added, r²SCAN+rVV10 was off by 0.27 eV on average (31% of their mean size), and too low in 2. On the same structures the error was 0.26 eV (30%) in HSE06-D3(BJ), 0.28 eV (33%) in rev-vdW-DF2, 0.48 eV (56%) in RPBE. Of 5 differences over 0.3 eV between those cases, r²SCAN+rVV10 had the right sign in 3, and was off by 0.45 eV (55%) on average. One reference was measured in supercritical CO₂, and one is our slope through two measured rates. No barrier of a metal precursor, or on a nitride, was checked. As a rough test of energies, one molecule's ligand exchanges in r²SCAN+rVV10 released this share of a whole cycle's measured heat, which includes the film's condensation: 72% for Al₂O₃. These checks, and any counts of repeated searches, are from calculations in our DFT code, another code. On our DFT code's structures for 81 cases, VASP's barriers and energies differed from that code's by a mean 0.016 eV in r²SCAN+rVV10 (1.4% of their mean size), by 0.009 eV or less in HSE06-D3(BJ) and RPBE (under 1%), and by 0.031 eV in rev-vdW-DF2 (3%). In the 38 quickest of 64 cases that were repeated whole, r²SCAN+rVV10's values differed by a median 0.013 eV (1%). But three of those searches ended with another path or site, and had values up to fourfold, or 1.5 eV, apart.", "In 97 random steps of this kind, searched with one potential, a second search with twice the tries found a path more than 0.1 eV lower, or one with no barrier, in 16, where barriers averaged 0.9 eV. Three slower ones hadn't ended, and neither search can find a mechanism that wasn't among its routes.", "In our DFT code, a finer k-mesh moved barriers and reaction energies by under 0.01 eV on average (under 1%), and by 0.17 eV at most.", "Energies are electronic ones, extrapolated to no smearing, with no zero-point, thermal or entropy terms and no spin–orbit coupling. They hold for this slab and coverage, and the slab's size wasn't varied for this case."], "reacting_bonds": {"site_and_mechanism": "at an OH bonded to one Si, with the proton of a neighbour, an OH bonded to one Si", "bonds_to_form": ["H101–O115", "Al113–O105"], "bonds_to_break": ["O97–H101"], "pairs_that_the_search_drew_together": ["H109–O97"], "bonds_free_to_break_or_stay": ["Al113–O115", "O105–H109"]}, "outcome": "One saddle was found on the path. The path's largest rise is from the path's end to the products apart.", "values": [{"quantity": "barrier", "definition": "The energy of the saddle less that of the adsorbed complex. The path itself starts 0.19 eV above the latter, and no barrier between those two was calculated.", "eV": {"r²SCAN+rVV10": 0.25, "HSE06-D3(BJ)": 0.29, "rev-vdW-DF2": 0.17, "RPBE": 0.21, "ωB97M-V on a cluster": 0.4}, "agreement": "The slab's 3 methods with dispersion span 0.12 eV, or 48% of r²SCAN+rVV10's value.", "zero_point_term_to_add_eV": {"r²SCAN+rVV10": -0.12}}, {"quantity": "saddle's energy from the gas", "definition": "The energy of the saddle less that of the reactants apart. It's negative where the saddle lies below the gas's level.", "eV": {"r²SCAN+rVV10": -1.72, "HSE06-D3(BJ)": -1.64, "rev-vdW-DF2": -1.6, "RPBE": -0.59, "ωB97M-V on a cluster": -1.5}, "agreement": "The slab's 3 methods with dispersion agree on the sign, and span 0.12 eV, or 7% of r²SCAN+rVV10's value. RPBE, without dispersion, has the same sign as r²SCAN+rVV10."}, {"quantity": "reverse barrier", "definition": "The energy of the saddle less that of the path's end.", "eV": {"r²SCAN+rVV10": 1.03, "HSE06-D3(BJ)": 1.02, "rev-vdW-DF2": 0.89, "RPBE": 0.9, "ωB97M-V on a cluster": 1.16}, "agreement": "The slab's 3 methods with dispersion span 0.14 eV, or 14% of r²SCAN+rVV10's value.", "zero_point_term_to_add_eV": {"r²SCAN+rVV10": -0.18}}, {"quantity": "largest rise", "definition": "Each method's own largest rise from one state to a later one, between the reactants and the products, among the states that it calculated. In r²SCAN+rVV10 it's from the path's end to the products apart.", "eV": {"r²SCAN+rVV10": 1.17, "HSE06-D3(BJ)": 1.07, "rev-vdW-DF2": 1.08, "RPBE": 0.61, "ωB97M-V on a cluster": 1.07}, "agreement": "The slab's 3 methods with dispersion span 0.10 eV, or 9% of r²SCAN+rVV10's value.", "zero_point_term_to_add_eV": {"r²SCAN+rVV10": -0.09}}, {"quantity": "adsorption energy", "definition": "The energy of the adsorbed complex less that of the reactants apart. It's negative where the gas binds, before it reacts. Only places near the reacting sites were searched.", "eV": {"r²SCAN+rVV10": -1.97, "HSE06-D3(BJ)": -1.93, "rev-vdW-DF2": -1.77, "RPBE": -0.8, "ωB97M-V on a cluster": -1.9}, "agreement": "The slab's 3 methods with dispersion agree on the sign, and span 0.20 eV, or 10% of r²SCAN+rVV10's value. RPBE, without dispersion, has the same sign as r²SCAN+rVV10."}, {"quantity": "reaction energy", "definition": "The energy of the products apart less that of the reactants apart. It's negative where the step releases energy. The surface after was relaxed from this path's end, and may not be in its lowest form.", "eV": {"r²SCAN+rVV10": -1.58, "HSE06-D3(BJ)": -1.6, "rev-vdW-DF2": -1.42, "RPBE": -0.88, "ωB97M-V on a cluster": -1.59}, "agreement": "The slab's 3 methods with dispersion agree on the sign, and span 0.18 eV, or 11% of r²SCAN+rVV10's value. RPBE, without dispersion, has the same sign as r²SCAN+rVV10."}, {"quantity": "reaction energy to the lowest product found", "definition": "The same equation's energy, to the lowest product of a separate search over sites and conformers, which a learned potential proposed and DFT relaxed. No path to that product was calculated. This case's series take this value. Its route or site, before it relaxed: at an OH bonded to one Si, with that group's own hydrogen. In it O98 is bonded to Si74 and Al113; Al113 is bonded to O125, O98, O120 and O105.", "eV": {"r²SCAN+rVV10": -1.75, "HSE06-D3(BJ)": -1.75, "rev-vdW-DF2": -1.6, "RPBE": -1.01}, "agreement": "The slab's 3 methods with dispersion agree on the sign, and span 0.15 eV, or 9% of r²SCAN+rVV10's value. RPBE, without dispersion, has the same sign as r²SCAN+rVV10."}, {"quantity": "reaction energy before anything leaves", "definition": "The energy of the path's end less that of the reactants apart.", "eV": {"r²SCAN+rVV10": -2.75, "HSE06-D3(BJ)": -2.67, "rev-vdW-DF2": -2.5, "RPBE": -1.49, "ωB97M-V on a cluster": -2.66}, "agreement": "The slab's 3 methods with dispersion agree on the sign, and span 0.25 eV, or 9% of r²SCAN+rVV10's value. RPBE, without dispersion, has the same sign as r²SCAN+rVV10."}, {"quantity": "desorption energy of what leaves", "definition": "The energy of the products apart less that of the path's end. It includes the surface's relaxation afterwards, and no barrier to it was searched for.", "eV": {"r²SCAN+rVV10": 1.17, "HSE06-D3(BJ)": 1.07, "rev-vdW-DF2": 1.08, "RPBE": 0.61, "ωB97M-V on a cluster": 1.07}, "agreement": "The slab's 3 methods with dispersion agree on the sign, and span 0.10 eV, or 9% of r²SCAN+rVV10's value. RPBE, without dispersion, has the same sign as r²SCAN+rVV10.", "zero_point_term_to_add_eV": {"r²SCAN+rVV10": -0.09}}], "rate_constants": {"about": "log₁₀ of rates in s⁻¹ over one saddle at one site, by harmonic transition-state theory. Each takes its method's energies, and r²SCAN+rVV10's quantum vibrations of the atoms that the zero-point terms cover, with those under 50 cm⁻¹ raised to that. The spread is that of the methods with dispersion. It isn't the whole error, since tunnelling, other paths, anharmonic motion and the other atoms' entropy are left out. None is given where a barrier is too low for the theory, or from a molecule that the method binds by under 3kT. They haven't been checked against measurements, and aren't rates of growth or etching.", "tables": [{"of": "From the adsorbed complex over the saddle. The molecule can desorb instead, so this doesn't rank gases by how readily they react. The products lie above this saddle, so the whole step can be far slower.", "rates": [{"celsius": 100, "log10_per_second": {"r²SCAN+rVV10": 9.9, "HSE06-D3(BJ)": 9.4, "rev-vdW-DF2": 11.0, "RPBE": 10.4, "ωB97M-V on a cluster": 7.9}, "spread_in_decades": 3.1}, {"celsius": 200, "log10_per_second": {"r²SCAN+rVV10": 10.2, "HSE06-D3(BJ)": 9.8, "rev-vdW-DF2": 11.0, "RPBE": 10.6, "ωB97M-V on a cluster": 8.6}, "spread_in_decades": 2.4}, {"celsius": 300, "log10_per_second": {"r²SCAN+rVV10": 10.4, "HSE06-D3(BJ)": 10.0, "rev-vdW-DF2": 11.0, "RPBE": 10.7, "ωB97M-V on a cluster": 9.1}, "spread_in_decades": 1.9}, {"celsius": 400, "log10_per_second": {"r²SCAN+rVV10": 10.5, "HSE06-D3(BJ)": 10.2, "rev-vdW-DF2": 11.1, "RPBE": 10.7, "ωB97M-V on a cluster": 9.4}, "spread_in_decades": 1.7}]}, {"of": "Backwards from the path's end over the saddle. The molecule can desorb instead, so this doesn't rank gases by how readily they react.", "rates": [{"celsius": 100, "log10_per_second": {"r²SCAN+rVV10": 1.2, "HSE06-D3(BJ)": 1.3, "rev-vdW-DF2": 3.1, "RPBE": 3.1, "ωB97M-V on a cluster": -0.5}, "spread_in_decades": 3.6}, {"celsius": 200, "log10_per_second": {"r²SCAN+rVV10": 3.7, "HSE06-D3(BJ)": 3.8, "rev-vdW-DF2": 5.1, "RPBE": 5.1, "ωB97M-V on a cluster": 2.3}, "spread_in_decades": 2.8}, {"celsius": 300, "log10_per_second": {"r²SCAN+rVV10": 5.3, "HSE06-D3(BJ)": 5.3, "rev-vdW-DF2": 6.5, "RPBE": 6.5, "ωB97M-V on a cluster": 4.1}, "spread_in_decades": 2.4}, {"celsius": 400, "log10_per_second": {"r²SCAN+rVV10": 6.4, "HSE06-D3(BJ)": 6.4, "rev-vdW-DF2": 7.4, "RPBE": 7.4, "ωB97M-V on a cluster": 5.4}, "spread_in_decades": 2.0}]}]}, "notes": ["HSE06-D3(BJ)'s exact exchange is on VASP's coarser grid (PRECFOCK = Fast). "], "states": {"about": "All of these are r²SCAN+rVV10's, unless a key names another method. An atom's number is its place in the cell, and a bonded neighbour is any atom within about 1.3 times the sum of the covalent radii, which at a saddle can be a mere contact. Energies count from the surface before the step, with any arriving gas far away. An imaginary wavenumber is from DFT's curvature along a direction that the optimiser's model gave, so its size is roughly a lower limit. Stiff vibrations are the harmonic ones above 1300 cm⁻¹, of the atoms around the reacting bonds alone. A slab's gap and edges are those of the whole thin slab at its k-points, surface states and underside included, so they aren't the material's own. Where a molecule has no bound empty level, its LUMO is a state of its box. The dipole is the whole cell's, and is positive where its positive end is on top. Bader's charges are from VASP's smooth valence density, in basins that critic2 found, and in tests lay up to 0.23 e from those of our DFT code (about 6% of Si's, and 10% of H's). ", "in_order": [{"state": "the surface before the step", "is": "a minimum", "lengths_Å": {"O97–H101": 0.97, "H109–O97": 2.53, "O105–H109": 0.96}, "stiff_vibrations_per_cm": [3696, 3772], "bonded_neighbours_Å": {"O97": "H101 0.97, Si73 1.63", "H101": "O97 0.97", "O105": "H109 0.96, Si81 1.63", "H109": "O105 0.96"}, "bader_charges_e": {"O97": -1.5, "H101": 0.69, "O105": -1.47, "H109": 0.68}, "gap_eV": {"r²SCAN+rVV10": 6.71, "HSE06-D3(BJ)": 7.75}, "band_edges_from_the_vacuum_eV": {"r²SCAN+rVV10": {"highest_filled": -8.31, "lowest_empty": -1.59}, "HSE06-D3(BJ)": {"highest_filled": -9.19, "lowest_empty": -1.44}}, "dipole_e_Å": -0.1}, {"state": "the arriving gas", "is": "a molecule of AlC₃H₉O₃", "lengths_Å": {"Al113–O115": 1.68}, "stiff_vibrations_per_cm": [1475, 1490, 1494, 2982, 3048, 3054], "bonded_neighbours_Å": {"Al113": "O120 1.68, O125 1.68, O115 1.68", "O115": "C114 1.41, Al113 1.68"}, "bader_charges_e": {"Al113": 2.44, "O115": -1.39}, "homo_lumo_gap_eV": {"r²SCAN+rVV10": 5.82, "HSE06-D3(BJ)": 6.63}}, {"state": "the adsorbed complex", "is": "a minimum off the path, the lowest that was found with the gas whole, which may lie at another site", "energy_eV": -1.97, "lengths_Å": {"Al113–O115": 1.71, "Al113–O105": 1.9, "O125–H102": 1.54}, "stiff_vibrations_per_cm": [1479, 1488, 1495, 2968, 3022, 3055, 3672, 3726], "bonded_neighbours_Å": {"H102": "O98 1.01", "O105": "H109 0.97, Si81 1.68, Al113 1.90", "Al113": "O115 1.71, O125 1.72, O120 1.73, O105 1.90", "O115": "C114 1.41, Al113 1.71", "O125": "C124 1.43, Al113 1.72"}, "bader_charges_e": {"H102": 0.7, "O105": -1.52, "Al113": 2.47, "O115": -1.39, "O125": -1.36, "sum over the atoms from the gas": 0.07}, "gap_eV": {"r²SCAN+rVV10": 5.27, "HSE06-D3(BJ)": 6.29}, "dipole_e_Å": 0.13}, {"state": "the path's start", "is": "a minimum", "energy_eV": -1.77, "lengths_Å": {"H101–O115": 1.59, "Al113–O105": 1.87, "O97–H101": 1.01, "H109–O97": 1.67, "Al113–O115": 1.75, "O105–H109": 1.01}}, {"state": "the saddle", "is": "a saddle", "energy_eV": -1.72, "lengths_Å": {"H101–O115": 1.22, "Al113–O105": 1.83, "O97–H101": 1.19, "H109–O97": 1.42, "Al113–O115": 1.8, "O105–H109": 1.1}, "angles_deg": {"O97–H101–O115": 159, "Al113–O115–H101": 109, "O115–Al113–O105": 97, "H109–O105–Al113": 103}, "imaginary_wavenumber_per_cm": 519, "bonded_neighbours_Å": {"O97": "H101 1.19, Si73 1.62", "H101": "O97 1.19, O115 1.22", "O105": "H109 1.10, Si81 1.67, Al113 1.83", "H109": "O105 1.10", "Al113": "O120 1.69, O125 1.73, O115 1.80, O105 1.83", "O115": "H101 1.22, C114 1.44, Al113 1.80"}, "bader_charges_e": {"O97": -1.5, "H101": 0.67, "O105": -1.56, "H109": 0.68, "Al113": 2.48, "O115": -1.34}, "gap_eV": {"r²SCAN+rVV10": 5.3, "HSE06-D3(BJ)": 6.32}, "dipole_e_Å": 0.24}, {"state": "the path's end", "is": "a minimum", "energy_eV": -2.75, "lengths_Å": {"H101–O115": 0.98, "Al113–O105": 1.7, "O97–H101": 1.95, "H109–O97": 0.99, "Al113–O115": 1.86, "O105–H109": 3.24}, "bonded_neighbours_Å": {"O97": "H109 0.99, Si73 1.63", "H101": "O115 0.98", "O105": "Si81 1.58, Al113 1.70", "H109": "O97 0.99", "Al113": "O120 1.69, O105 1.70, O125 1.76, O115 1.86", "O115": "H101 0.98, C114 1.46, Al113 1.86"}, "bader_charges_e": {"O97": -1.49, "H101": 0.71, "O105": -1.63, "H109": 0.67, "Al113": 2.48, "O115": -1.32}, "gap_eV": {"r²SCAN+rVV10": 5.3, "HSE06-D3(BJ)": 6.31}, "dipole_e_Å": 0.29}, {"state": "the surface after the step", "is": "a minimum", "lengths_Å": {"Al113–O105": 1.72, "H109–O97": 0.99, "O105–H109": 3.03}, "stiff_vibrations_per_cm": [3181], "bonded_neighbours_Å": {"O97": "H109 0.99, Si73 1.61", "O105": "Si81 1.59, Al113 1.72", "H109": "O97 0.99", "Al113": "O105 1.72, O125 1.72, O120 1.72, O98 1.93"}, "bader_charges_e": {"O97": -1.51, "O105": -1.62, "H109": 0.69, "Al113": 2.48}, "gap_eV": {"r²SCAN+rVV10": 5.4, "HSE06-D3(BJ)": 6.45}, "band_edges_from_the_vacuum_eV": {"r²SCAN+rVV10": {"highest_filled": -6.95, "lowest_empty": -1.55}, "HSE06-D3(BJ)": {"highest_filled": -7.8, "lowest_empty": -1.35}}, "dipole_e_Å": 0.07, "other_bonds_since_the_reactants": "O98–Al113 formed"}, {"state": "the leaving gas", "is": "a molecule of CH₄O", "lengths_Å": {"H101–O115": 0.96}, "stiff_vibrations_per_cm": [1370, 1469, 1490, 1501, 2985, 3039, 3113, 3806], "bonded_neighbours_Å": {"H101": "O115 0.96", "O115": "H101 0.96, C114 1.42"}, "bader_charges_e": {"H101": 0.61, "O115": -1.17}, "homo_lumo_gap_eV": {"r²SCAN+rVV10": 6.37, "HSE06-D3(BJ)": 7.04}}]}, "structures": {"about": "Positions in Å of the reacting groups and the atoms that hold them, with the vacuum along +z. The slab is periodic in its plane, so two bonded atoms may be printed a cell apart. The minima and saddles are r²SCAN+rVV10's.", "the path's start": "Si73 4.88 7.52 12.35; Si81 5.06 12.13 12.66; O97 5.03 8.51 13.62; H101 4.83 8.51 14.62; O105 4.92 11.14 14.02; H109 5.03 10.18 13.74; Al113 4.43 10.99 15.82; C114 5.78 8.76 16.87; O115 4.77 9.28 16.00; H116 5.42 7.83 17.32; H117 6.69 8.56 16.31; H118 6.01 9.47 17.67; C119 6.66 12.44 16.84; O120 5.31 12.08 16.77; H121 7.28 11.62 17.23; H122 6.78 13.30 17.51; H123 7.06 12.72 15.85; C124 1.91 11.54 16.89; O125 2.73 11.32 15.75; H126 1.80 10.63 17.48; H127 0.92 11.86 16.56; H128 2.34 12.33 17.53", "the saddle": "Si73 4.87 7.57 12.36; Si81 5.04 12.08 12.65; O97 4.95 8.57 13.62; H101 4.90 8.66 14.81; O105 4.89 11.04 13.94; H109 4.93 9.99 13.63; Al113 4.50 10.92 15.73; C114 5.95 8.68 16.74; O115 4.88 9.17 15.91; H116 5.68 7.70 17.12; H117 6.87 8.62 16.16; H118 6.10 9.37 17.58; C119 6.82 12.28 16.64; O120 5.46 11.93 16.69; H121 7.46 11.48 17.01; H122 6.99 13.17 17.26; H123 7.14 12.52 15.61; C124 2.00 11.30 16.96; O125 2.80 11.17 15.78; H126 1.92 10.33 17.47; H127 1.00 11.63 16.67; H128 2.43 12.03 17.65", "the path's end": "Si73 4.89 7.44 12.38; Si81 5.08 12.32 12.83; O97 4.98 8.03 13.89; H101 6.24 8.99 15.03; O105 4.90 11.72 14.28; H109 4.22 8.56 14.24; Al113 4.62 10.73 15.63; C114 7.38 10.33 16.07; O115 6.13 9.65 15.75; H116 8.12 9.59 16.34; H117 7.72 10.91 15.20; H118 7.15 10.99 16.90; C119 4.23 12.71 17.64; O120 4.55 11.42 17.18; H121 4.85 12.96 18.51; H122 3.18 12.76 17.94; H123 4.40 13.48 16.87; C124 2.63 8.80 16.17; O125 3.32 9.62 15.22; H126 3.24 7.92 16.43; H127 1.70 8.44 15.72; H128 2.40 9.36 17.08"}, "run_times": ["search for the step's paths with the learned potential PET-MAD and D3(BJ) (128 atoms): 4,395 s on 16 vCPUs (AMD EPYC).", "first guesses at the step's saddles with the learned potential PET-MAD and D3(BJ) (128 atoms): 544 s on 16 vCPUs (AMD EPYC).", "searches for saddles and their ends with a learned potential, and not DFT, 3 runs (128 atoms): 46 to 106 s each on one shared H100.", "relaxations with a learned potential, and not DFT, 2 runs (122 to 128 atoms): 38 to 53 s each on one shared H100.", "checks of the proposed structures with the learned potential PET-MAD and D3(BJ), 2 runs (128 atoms): 54 to 521 s each on 8 vCPUs (AMD EPYC, Intel Xeon).", "search for the lowest product with the learned potential PET-MAD and D3(BJ) (128 atoms): 650 s on 16 vCPUs (AMD EPYC).", "single points of a molecule or a capped cluster in HSE06-D3(BJ), ωB97M-V, r²SCAN+rVV10, in a triple-zeta basis, in PySCF, 3 runs (6 to 18 atoms): 22 to 89 s each on 8 vCPUs (AMD EPYC, Intel Xeon).", "single points of a molecule or a capped cluster in HSE06-D3(BJ), ωB97M-V, r²SCAN+rVV10, in a triple-zeta basis, in PySCF, 4 runs (28 to 34 atoms): 191 to 325 s each on 16 vCPUs (AMD EPYC, Intel Xeon)."]}